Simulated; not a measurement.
{"formula": "SiC", "space_group": "P6_3mc", "property": "point defect", "of": {"defect": "interstitial F"}, "method": {"name": "HSE06 supercell at one k-point, with the atoms relaxed from where r²SCAN left them after a search in PBEsol, and corrected for its size, with r²SCAN's changes of energy in a larger supercell of 184 atoms", "program": "VASP 6.6.1, with our DFT code for the band gap and the permittivities, and pydefect 0.10.1 for the correction", "known_error": "This sort of defect wasn't checked systematically, but donors' levels deeper than 0.1 eV were 0.3 eV from measured ones on average, and anion vacancies' 0.5 eV; those tests had no larger supercell and no relaxation in the hybrid. This method failed a later check on impurities of many sorts, though it would have passed without the cases in Ge. It missed 11 of 52 measured levels, and we allowed at most a fifth. With each missed one put at a band edge, it was off by 17% of the gap on average, and a guess of mid-gap by 24%. That leaves out 54 more, which it hadn't settled or hadn't been run for. Of the 33 in hosts other than Ge it missed 2, and was off by 9%, against that guess's 24%."}, "notes": ["Charges from +1 to −1 were calculated, in a supercell of 96 atoms whose images lie 10.1 Å apart. There, at one mean-value k-point, away from Γ, VASP relaxed 17 defect structures with PBEsol, and then, with r²SCAN, the best at each charge that the defect held. A relaxation stops, often at its first step in the second functional, once it is predicted to gain under 4 meV more in the first or 8 meV in the second, and that gain is counted. One that runs out of steps may have up to 50 meV left. The size correction (after Kumagai and Oba) uses a static permittivity of 9.8 to 10.4 by axis.", "Only its likeliest places were calculated, so a lower one may have been missed. Only the nearest neighbours are listed, so longer bonds may be left out.", "The remaining notes are on the crystal's structure and ground state.", "A crystal with this formula and space group has been made, but this one began from another, predicted structure, and needn't have the same arrangement of atoms.", "The gap in r²SCAN is typically 20 to 30% too narrow, by our tests."], "caution": "Some of these results are doubtful; see the notes after them.", "values": {"host_band_gap_eV": 3.14, "stable_charges": [1, -1], "transition_levels": [{"charges": "+1/-1", "above_valence_band_eV": 0.97, "below_conduction_band_eV": 2.18}]}, "structure": {"cell": {"a": 3.078, "c": 10.076}, "sites": [["Si", "2a", 0, 0, 0], ["Si", "2b", "1/3", "2/3", 0.2501], ["C", "2a", 0, 0, 0.1874], ["C", "2b", "1/3", "2/3", 0.4381]], "relaxed_in": "r²SCAN", "starting_structure": "a calculated one from the Alexandria database"}, "ground_state": {"method": "r²SCAN", "program": "our DFT code", "energy_above_hull_meV_per_atom": 0, "magnetic_order": "none"}, "notes_on_the_results": {"notes": ["VASP then relaxed the perfect cell and three of the defect's structures in HSE06, on the same lattice. The perfect cell's atoms hardly moved. The valence-band top is the perfect cell's highest level, moved by r²SCAN's step from its k-point to the true top, and the gap of 3.1 eV is HSE06's by our DFT code.", "With r²SCAN, VASP also relaxed the states that are stable or nearly so in a larger supercell, of 184 atoms whose images lie 13.0 Å apart, and corrected them likewise. That changed their energies by −0.10 eV at +1, −0.09 eV at 0 and −0.04 eV at −1. HSE06 wasn't run in that cell, and its energies at those charges are given the same changes.", "As the Fermi level rises through the gap, the defect's charge goes from +1 to −1. (+1/−1) lies 0.97 eV above the valence-band top and 2.18 eV below the conduction-band bottom. It takes more than one electron at once (negative U), and there the charge 0 lies 0.82 eV higher by a hydrogen-like estimate.", "Counting from the valence-band top, the study from r²SCAN's energies, in the same gap, has (+1/−1) at 1.00 eV.", "At a charge of −1, it has 3 Si at 1.87 Å and 3 C at 2.25 Å. At a charge of +1, it has 1 C at 1.47 Å and 1 Si at 1.70 Å.", "The defect's own relaxation in HSE06 gained 0.01 eV at +1, 0.01 eV at 0 and 0.00 eV at −1.", "HSE06 often makes so wide a gap too narrow, by a few tenths of an eV or, in the widest, by over 2 eV, so levels may lie further from one edge or both than is given, and one just inside the true gap may be missed.", "The functionals r²SCAN, HSE06 and DD-RSH-CAM agree that this defect can turn positive (a donor level) or negative (an acceptor level), and that it is stable at a charge of +1 and −1. A level counts here however deep it is, and needn't dope the crystal. The one level that can be compared is (+1/−1): r²SCAN, HSE06 and DD-RSH-CAM put it 32%, 31% and 33% of the way up their gaps, and differ by 2% of the gap. These results aren't independent: each hybrid starts from r²SCAN's structures and spins and tries no other charge, and r²SCAN takes HSE06's band edges.", "Across a series of dopants between the atoms in this crystal, r²SCAN, HSE06 and DD-RSH-CAM mostly agree on the trend of the levels that all three give as values. Among 19 dopants, 210 pairs of those levels have the same charges and lie at least 5% of the gap apart in some functional, and all three put 181 of these pairs in the same order. That leaves out any level that one of them doesn't settle, on which they may agree less. On whether a dopant can turn positive, negative, both or neither anywhere in the gap, they agree for 19 of the 19 whose stable charges all three give."]}, "run_times": {"this_property": ["Our DFT code, r²SCAN single point (8 atoms, 192 k-points): 10 s on 4 vCPUs (Intel Xeon).", "Our DFT code, HSE06 single point with band energies (8 atoms, 192 k-points, bands at 2 k-points): 10 s on 16 vCPUs (Intel Xeon).", "Our DFT code, r²SCAN single point with band energies (8 atoms, 300 k-points, bands at 4 k-points): 7 s on 4 vCPUs (Intel Xeon).", "Our DFT code, r²SCAN DFPT Γ-point phonons, permittivity and Born charges with their ground state (8 atoms, 192 k-points, further k-points of its own for the field's response): 13 s on 16 vCPUs (Intel Xeon).", "pydefect, finite-size charge corrections, 23 runs: 2 to 4 s each on 4 vCPUs (AMD EPYC), summing to 53 s.", "Its runs, timed or not, include those on the perfect crystal, and the semilocal search for the defect's structures."]}}